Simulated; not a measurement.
{"formula": "HgCd2Te3", "space_group": "Cmc2_1", "property": "point defect", "of": {"defect": "La on Hg's site"}, "method": {"name": "r²SCAN+rVV10 supercell at one k-point, searched from several starting structures in PBEsol, corrected for its size, and set against HSE06's band edges", "program": "VASP 6.6.1, with our DFT code for the band edges and the permittivity, and pydefect 0.10.1 for the correction"}, "notes": ["Charges from +1 to −1 were calculated, in a supercell of 48 atoms whose images lie 11.0 Å apart. There, at one mean-value k-point, away from Γ, VASP relaxed eleven defect structures with PBEsol, and then, with r²SCAN+rVV10, the best at each charge that the defect held. A relaxation stops, often at its first step in the second functional, once it is predicted to gain under 4 meV more in the first or 8 meV in the second, and that gain is counted. One that runs out of steps may have up to 50 meV left. The size correction (after Kumagai and Oba) uses a static permittivity of 12.5 to 13.5 by axis.", "Where La has a partly filled d or f shell, its levels are less sure, since r²SCAN misplaces such a shell.", "Only the nearest neighbours are listed, so longer bonds may be left out.", "The remaining notes are on the crystal's structure and ground state.", "The ground state's two gaps alone don't show whether spin–orbit coupling has inverted the bands.", "Without spin–orbit coupling, a narrow gap in r²SCAN+rVV10 of a compound of Sb, Te, Hg or Tl can be too wide as well as too narrow.", "With spin–orbit coupling a gap in r²SCAN+rVV10 is usually too narrow, unless the bands are inverted, so it needn't be nearer the real one than the gap without."], "caution": "Some of these results are doubtful; see the notes after them.", "structure": {"cell": {"a": 13.802, "b": 7.971, "c": 7.563}, "sites": [["Hg", "4a", 0, 0.1668, 0], ["Cd", "8b", 0.1669, 0.3333, 0.4988], ["Te", "4a", 0, 0.167, 0.374], ["Te", "8b", 0.1669, 0.3338, 0.8723]], "relaxed_in": "r²SCAN+rVV10", "starting_structure": "a calculated one from the Open Quantum Materials Database"}, "values": {"stable_charges": null, "transition_levels": null, "formation_energy_with_fermi_level_at_valence_band_top_eV": null, "formation_energy_with_fermi_level_in_mid_gap_eV": null}, "ground_state": {"method": "r²SCAN+rVV10", "program": "our DFT code", "energy_above_hull_meV_per_atom": 8, "magnetic_order": "none"}, "notes_on_the_results": {"notes": ["The band edges are HSE06's, by our DFT code, 1.1 eV apart. Aligned by the mean electrostatic potential, HSE06's valence-band top lies 0.21 eV below r²SCAN+rVV10's, and its conduction-band bottom 0.20 eV above r²SCAN+rVV10's, whose gap is 0.65 eV with the supercell's settings. These values leave out spin–orbit coupling, which narrows the ground state's gap by 0.25 eV. Unless it is said below, a deep level stays put while those edges move, so its depth changes by that edge's shift.", "The defect's levels aren't settled, since at a charge of −1 the whole cell rearranged. Started from the same rearrangement, the perfect supercell gains nothing that matters in PBEsol, so the rearrangement is the defect's own, and reaches too far for this cell.", "The study goes on without counting those runs of the defect, so none of the numbers below is settled. That leaves no calculated state at a charge of −1, though one there may be stable. It may lie far lower, so any formation energy below may be far too high, and any charge beyond those that were calculated is a guess. As the Fermi level rises through the gap, the defect's charge goes from +1 to 0. (+1/0) is shallow: no deeper state of its electron was found, and a hydrogen-like model with a calculated band mass of 0.082 free-electron masses binds it by under 0.01 eV.", "At a charge of +1, it has 5 Te at 3.04 to 3.45 Å, where Hg had 4 Te at 2.83 Å, and lies 1.1 Å off the site.", "Formation energy, not settled: 1.36 eV with the Fermi level in mid-gap (0.83 eV at the valence-band top and 1.89 eV at the conduction-band bottom), under the conditions of growth that favour the defect most, with chemical potentials, counted from the elements at 0 K, of −4.28 eV for La and 0.00 eV for Hg, in equilibrium with elemental Hg, solid HgTe from the Materials Project and solid LaTe₂ from the Materials Project. These energies put the crystal 8 meV per atom above its competing phases of other formulas, which is within the functional's error, so it is taken as level with them, which narrows the chemical potentials' range or fixes them.", "These further numbers aren't settled. A state at a charge of −1 isn't counted, since the whole cell rearranged. If it is counted, then by r²SCAN+rVV10's own states, at +1 and −1, the uncounted state at a charge of −1 misses being stable by 0.72 eV.", "Another form of this crystal is 4 meV per atom lower, so this one may be unstable to a distortion that this supercell can't hold."], "on_the_method": {"known_error": "Twenty donors' levels were 0.15 eV from measured ones on average, but the seven deeper than 0.1 eV were 0.4 off and the worst 1.4; formation energies were 0.5 eV off for Schottky and Frenkel pairs, nearly all in halides, and a like calculation of neutral oxygen vacancies was 0.8 eV off."}}, "run_times": {"this_property": ["Our DFT code, r²SCAN single point, 2 runs (12 atoms): 16 s (3×3×3 k-mesh) and 32 s (90 k-points) on 4 vCPUs (AMD EPYC).", "Our DFT code, r²SCAN single point with band energies (12 atoms, 60 k-points, bands at 70 k-points): 29 s on 16 vCPUs (AMD EPYC).", "Our DFT code, r²SCAN single point with band energies (12 atoms, 60 k-points, bands at 4 k-points): 26 s on 4 vCPUs (AMD EPYC).", "Our DFT code, HSE06 single point (12 atoms, 36 k-points): 2.9 min on 16 vCPUs (AMD EPYC).", "Our DFT code, r²SCAN single point with band energies (12 atoms, 60 k-points, bands at 4 k-points): 28 s on 4 vCPUs (AMD EPYC).", "Our DFT code, r²SCAN DFPT Γ-point phonons, permittivity and Born charges with their ground state (12 atoms, 90 k-points, further k-points of its own for the field's response): 3.2 min on 16 vCPUs (AMD EPYC).", "pydefect, finite-size charge corrections, 16 runs: 2 to 3 s each on 4 vCPUs, summing to 38 s.", "Its runs, timed or not, include those on the perfect crystal, and any on an element, but not those behind its hull of competing phases."]}}